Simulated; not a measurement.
{"property": "core-level binding energies and their shifts (XPS)", "surface": "bare anatase TiO₂(101)", "species": "Cl2 (chlorine), adsorbed whole. 1 of its Cl is bonded to 1 Ti of the surface.", "structure_from": "r²SCAN+rVV10 in our DFT code relaxed it, after a search with a learned potential. It's the lowest structure found in which the adsorbate stays whole, and its reactions, which may lead lower, weren't searched for. In that functional it lies at -0.45 eV from the clean slab and the free adsorbate.", "series": ["Core levels after adsorption of the halogens on bare anatase TiO₂(101), changing the halogen", "Core levels after adsorption of chlorinating gases on bare anatase TiO₂(101), changing the gas", "Core levels after adsorption of Cl2 on bare oxides, changing the oxide"], "slab": "The slab was cut from the bulk crystal, with 4 corrugated layers, of which the lowest is held. Its back is bare and relaxed. Here its cell has 96 O, 48 Ti and 2 Cl in all, on 1.16 nm², which makes 0.86 of the added species per nm².", "definition": "A binding energy is the energy that takes one electron out of that atom's core shell, with the other electrons relaxed and the nuclei held, as in the main line of an X-ray photoelectron spectrum (XPS). It counts from the clean face's vacuum level, with the substrate's own lines held where they are on the clean face, as spectra are aligned in practice. A measured spectrum counts from the sample's Fermi level, and so lies several eV lower, so it's the distances between the lines here, the substrate's included, that compare with one. A shift is this line less the other, so that a positive one is a higher binding energy. Its initial-state part is the change in the depth of the shell's Kohn–Sham level without a hole, and its final-state part is the rest, which is negative where the hole is better screened. Satellites, multiplets and vibrations are left out.", "method": "Plane-wave PAW DFT in VASP 6.6.1, in r²SCAN, HSE06 and PBEsol, all on that one structure, with a cutoff of 450 eV, real-space projectors, Gaussian smearing of 0.05 eV, the Γ point, and the Coulomb kernel cut off across the vacuum. The PAW files are O, Ti_sv and Cl_GW. Each energy is the difference of two self-consistent total energies, with and without the hole (ΔSCF). The hole is spherical and has no spin, and the rest of the core is frozen. The runs have no spin. The electron leaves the slab. Our own classical correction turns the thin slab, with a hole in every cell, into a thick solid with one hole. It treats the hole as a charge in a layered dielectric (after Komsa and Pasquarello, Phys. Rev. Lett. 110, 095505, 2013), whose permittivity is the slab's own answer to a field in r²SCAN. With a hole the bands' fillings are held, with few or no empty bands, so VASP's warnings of too few bands and of their order are expected. The energy is minimised until a step gains under 3 meV, or for at most 16 steps (twice, if those still gain over 30), in PBEsol from the ground state's orbitals, and then in each other functional from the last one's. That aims at the state which grows out of the ground state, though where the hole pulls an empty level down, electrons can drift into it. Charges are Bader's, from critic2, and count the hole's own. They're only a rough guide to a shift, since a hole makes its atom's basin swell, and the border between two atoms of one element moves easily. So a species' gain of Bader electrons overstates what the hole draws from the slab, most of all where its atom is bonded to the surface. A bond here is a distance within about 0.4 Å of the sum of two covalent radii.", "scale": "The calculation gives only differences, so each functional is made to match one measured line of each element, which no shift depends on: Cl 2p3/2 at 207.39 eV in HCl gas (as given by Beach, 1985); Ti 2p3/2 at 453.8 eV from the Fermi level in titanium (as given by the X-Ray Data Booklet), with HSE06 made to match r²SCAN on TiCl4 gas instead; O 1s at 539.9 eV in H2O gas (as given by Ozaki et al., 2016). ", "known_errors": "Our lab check was on OH, water and small molecules on oxides, half of them on TiO₂. r²SCAN missed 14 measured shifts between two lines of one element in one sample by 0.30 eV on average, or 11% of their mean size (HSE06 by 0.31 eV and PBEsol by 0.29 eV), and by 1.1 at most, and had the right sign in 14 of the 14 of 0.2 eV or more. It missed 4 distances between lines of unlike elements by 0.34 eV on average, or 0.16% (HSE06 by 0.26 eV and PBEsol by 0.53 eV), and by 0.5 at most. That met our own marks. It had no case like this one, with such a species on this sort of substrate, so these values' errors may be larger. A transition metal's own line in a compound is less sure: r²SCAN missed 6 measured shifts of Ti, Cr, Fe and Co between gases by 0.45 eV on average, or 18% (HSE06 by 0.30 eV). The scale of Ti is set in a metallic crystal, and carries over to other materials less well. On such scales r²SCAN's binding energies of gases were off from measurements by -0.1 to +0.1 eV for Sn, -1.2 to -0.3 eV for Ti, -1.1 to -0.3 eV for Cr, +0.3 to +0.4 eV for Fe and +0.2 to +0.9 eV for Co (at most 0.3%), and no other element was tested. A distance between such a line and another element's has that error too, and shifts between like compounds should be surer. On the molecules by which we chose the PAW files, r²SCAN's shifts differed on average from those of all-electron PySCF, whose whole core relaxes, by 0.09 eV for Cl (3%; 7 molecules; 0.03 eV in the final-state part alone), 0.09 eV for Ti (3%; 3 molecules; 0.10 eV in the final-state part alone) and 0.03 eV for O (2%; 8 molecules; 0.05 eV in the final-state part alone). In tests on a few insulators and semiconductors, a line moved by 0.03 eV on average and 0.16 at most with the holes twice as far apart, at the same coverage (21 holes, in PBEsol); by 0.03 eV on average and 0.10 at most with a thicker slab (9 holes, in PBEsol); by 0.01 eV on average and 0.08 at most with a finer k-mesh (15 holes, in PBEsol); by 0.03 eV on average and 0.13 at most with a cutoff of 600 eV and exact projectors (9 holes, in r²SCAN). Between our thin slabs of one compound, the distance of the substrate's own lines from each other varies by up to about 0.4 eV (0.7 in SrTiO₃). No shift of a surface species from a free molecule was checked against measurements, and such a one also has the error of the face's vacuum level. The lines are for this coverage, and include the field of the species in the other cells. In three PBEsol tests outside metals, a quarter of the coverage moved a line by 0.14 to 0.37 eV, or 14 to 27% of the species' change to the vacuum level. A line also depends on its structure: bonds 0.02 Å shorter moved one molecule's Hf 4f by 0.22 eV.", "substrate": {"about": "Its own lines are of a hole on one atom near the clean slab's middle, which is only 6 Å under its outermost atoms, moved by their initial-state shifts to the mean of that element's atoms there.", "binding_energy_eV": {"Ti 2p3/2": {"r²SCAN": 463.4, "HSE06": 463.7, "PBEsol": 462.98}, "O 1s": {"r²SCAN": 535.58, "HSE06": 535.64, "PBEsol": 535.67}}, "electronic_permittivity_in_the_slab's_middle_in_r²SCAN": 5.3, "change_of_the_vacuum_level_from_the_clean_face's_in_r²SCAN_eV": -0.26}, "lines": [{"line": "Cl 2p3/2", "atom": "Cl1", "which_is": "Cl in Cl2, bonded to Cl, and to Ti of the surface", "atoms_like_it_with_itself": 1, "bond_lengths_ang": {"Cl": [1.99], "surface Ti": [2.84]}, "height_over_the_clean_face's_outermost_heavy_atom_ang": 1.8, "doubt": "Its energy was slow to settle, probably as electrons drifted into a level that the hole pulls down. So every functional's value may include some or all of that transfer, and a measured line may be split, or lie higher. ", "binding_energy_eV": {"r²SCAN": 206.7, "PBEsol": 206.68}, "shifts": [{"from": "free Cl2's Cl bonded to Cl", "eV": {"r²SCAN": -1.22, "PBEsol": -1.23}, "initial-state_part_in_r²SCAN_eV": 0.94, "final-state_part_in_r²SCAN_eV": -2.16}], "in_r²SCAN": {"bader_charge_without_and_with_the_hole_e": [0.0, 0.37], "species'_gain_of_bader_electrons_with_the_hole": 0.4, "correction_for_the_hole's_images_already_included_eV": 3.33}}, {"line": "Cl 2p3/2", "atom": "Cl2", "which_is": "Cl in Cl2, bonded to Cl", "atoms_like_it_with_itself": 1, "bond_lengths_ang": {"Cl": [1.99]}, "height_over_the_clean_face's_outermost_heavy_atom_ang": 2.6, "rerun": "So r²SCAN and HSE06 were run again from r²SCAN's own ground state, which stops sooner, with less of that transfer, and those are the values here. Where a transfer is real, the first value may be the better one. PBEsol's correction for the images takes the new dipole too. At first r²SCAN gave 206.27 eV.", "doubt": "Its energy was slow to settle, probably as electrons drifted into a level that the hole pulls down. So every functional's value may include some or all of that transfer, and a measured line may be split, or lie higher. ", "binding_energy_eV": {"r²SCAN": 206.54, "HSE06": 206.73, "PBEsol": 206.35}, "shifts": [{"from": "free Cl2's Cl bonded to Cl", "eV": {"r²SCAN": -1.38, "HSE06": -1.16, "PBEsol": -1.55}, "initial-state_part_in_r²SCAN_eV": 0.59, "final-state_part_in_r²SCAN_eV": -1.97}], "in_r²SCAN": {"bader_charge_without_and_with_the_hole_e": [0.03, 0.41], "species'_gain_of_bader_electrons_with_the_hole": 0.44, "correction_for_the_hole's_images_already_included_eV": 3.43}}, {"line": "Ti 2p3/2", "atom": "Ti3", "which_is": "surface Ti bonded to 5 O, and to Cl of the species", "atoms_like_it_with_itself": 1, "bond_lengths_ang": {"O": [1.79, 1.83, 1.96, 1.97, 2.04], "species Cl": [2.84]}, "height_over_the_clean_face's_outermost_heavy_atom_ang": -0.8, "binding_energy_eV": {"r²SCAN": 463.29, "HSE06": 463.54, "PBEsol": 462.88}, "shifts": [{"from": "the substrate's own line", "eV": {"r²SCAN": -0.11, "HSE06": -0.16, "PBEsol": -0.1}, "initial-state_part_in_r²SCAN_eV": -0.33, "final-state_part_in_r²SCAN_eV": 0.22}], "in_r²SCAN": {"bader_charge_without_and_with_the_hole_e": [2.26, 2.06], "correction_for_the_hole's_images_already_included_eV": 3.06}}], "agreement_of_the_functionals": {"shifts_whose_sign_they_agree_on": 3, "shifts_whose_sign_they_disagree_on": 0, "their_mean_span": "0.25 eV, or 27% of the shifts' mean size"}, "clean_face's_top_atoms'_binding_energies_in_r²SCAN_eV": ["Ti bonded to 5 O, 0.9 Å deep: 463.26", "Ti bonded to 6 O, 1.4 Å deep: 463.46"], "structure": {"about": "In Å, with z along the outward normal. The atoms with lines are numbered, and the rest of the species and the slab's nearest atoms follow.", "cell_ang": [[11.325, 0.0, 0.0], [0.0, 10.247, 0.0], [0.0, 0.0, 26.0]], "atoms": ["Cl1 0.00 0.00 0.00", "Cl2 1.65 0.71 0.86", "Ti3 0.07 1.17 -2.59", "O 0.06 2.13 -4.11", "O 0.08 2.79 -1.75", "O 1.97 0.68 -2.45", "O -1.82 0.67 -2.41", "O 0.07 -0.77 -3.21", "Ti 0.08 3.95 -3.16", "Ti 1.96 -1.16 -3.19", "Ti -1.81 -1.16 -3.20", "O -1.80 -2.33 -1.77", "O 1.96 -2.33 -1.77"]}, "run_times": ["the ground state of a slab in VASP, in PBEsol and then r²SCAN and then HSE06, with its answer to a field (146 atoms): 3,293 s on 16 vCPUs (AMD EPYC).", "a core hole of a slab in VASP, in PBEsol and then r²SCAN and then HSE06, 3 runs (146 atoms): 2,308 to 3,371 s each on 16 vCPUs (AMD EPYC, Intel Xeon).", "a core hole of a slab in VASP, in r²SCAN and then HSE06 (146 atoms): 2,948 s on 16 vCPUs (AMD EPYC)."]}